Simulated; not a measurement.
{"formula": "Bi2Ti2O7", "space_group": "C2/m", "property": "band gap under pressure", "method": {"name": "r²SCAN, from cells of slightly less and more volume with the shape and atoms relaxed, at 0 K", "program": "dft", "known_error": "In our tests of r²SCAN on nine mostly stiff crystals without moments, the gap's dE/d ln V was on average 1.0 eV from the measured one and its dE/dP 7 meV per GPa, though a soft crystal's error per GPa can be many times that."}, "notes": ["The slopes leave out spin–orbit coupling, which can change them.", "The remaining notes are on the crystal's structure and ground state.", "With spin–orbit coupling a gap in r²SCAN is usually too narrow, so it needn't be nearer the real one than the gap without."], "caution": "Some of these results are doubtful; see the notes after them.", "values": {"gap_slope_with_pressure_meV_per_GPa": null, "gap_slope_with_log_volume_eV": null, "least_direct_gap_slope_with_log_volume_eV": -1.42, "hydrostatic_bulk_modulus_GPa": 30.6}, "structure": {"cell": {"a": 7.599, "b": 8.202, "c": 5.18, "beta": 96.19}, "sites": [["Bi", "4g", 0, 0.2845, 0], ["Ti", "4i", 0.2391, 0, 0.4595], ["O", "2c", 0, 0, 0.5], ["O", "4i", 0.3922, 0, 0.7719], ["O", "8j", 0.2254, 0.3278, 0.7408]], "relaxed_in": "r²SCAN", "starting_structure": "a calculated one from the Alexandria database"}, "ground_state": {"method": "r²SCAN", "program": "dft", "energy_above_hull_meV_per_atom": 47, "band_gap_eV": 3.11, "band_gap_with_spin_orbit_eV": 2.79, "magnetic_order": "none"}, "notes_on_the_results": {"notes": ["With 2% less and more volume (steps of 0.02 in ln V), and the shape and atoms relaxed, the pressure changes by +0.62 and −0.60 GPa, which is a bulk modulus of 30.6 GPa. Each 1% of volume changes a by −0.09%, b by 1.12% and c by 0.01%, and the angles too.", "The r²SCAN gap changes by −38 meV when squeezed and by +48 meV when stretched. Those make no single slope. The squeezed side alone gives a dE/d ln V of 1.92 eV and the stretched side 2.41, and neither counts as a result.", "The least direct gap changes by +25 meV when squeezed and by −32 meV when stretched, so its dE/d ln V is −1.42 eV and its dE/dP is 46.3 meV per GPa.", "Its elastic constants give a hydrostatic bulk modulus of 23.6 GPa instead, so the modulus and any slopes are rough.", "The remaining notes are on the crystal's structure and ground state.", "Another structure of this formula, one from the Materials Project in space group Pna2_1, lies 29 meV per atom below the crystal.", "Without spin–orbit coupling, a wide gap in r²SCAN of an oxide of Bi is typically within about 10% of the measured edge of absorption."]}, "run_times": {"this_property": ["r²SCAN relaxation in a fixed cell, 7 runs (11 atoms, 250 k-points): from 9 s (2 steps) to 68 s (5 steps) on 16 vCPUs, summing to 3.9 min.", "r²SCAN single point with band energies, 3 runs (11 atoms, bands at 69 k-points): from 7 s (54 k-points) to 8 s (60 k-points) on 4 vCPUs (AMD EPYC), summing to 22 s.", "Together these used 64 vCPU-minutes."]}}